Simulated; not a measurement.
{"formula": "Li4RuSbO6", "space_group": "C2", "property": "magnetic ordering temperature, exchange couplings and magnons", "method": {"name": "r²SCAN fit to collinear orders' energies, with a classical Monte Carlo", "program": "The DFT code and UppASD 6.0.2", "known_error": "On insulators in our tests, it came within a quarter of the measured ordering temperature for 8 of 17, and was mostly too high."}, "notes": ["The couplings are from the energies of collinear orders, with the relaxed crystal held. 10 runs were made, in cells of up to 24 atoms. The k-meshes have 90 to 108 points.", "They are fitted to E = −Σ J e·e over pairs of unit vectors, so a positive J favours parallel spins. There are 5 couplings, out to 6.6 Å, which take in those of longer bonds. They have as many terms as there are energies, so nothing tests the fit.", "The magnons are from linear spin-wave theory without anisotropy.", "The Curie–Weiss temperature is much rougher than an ordering temperature, and can have the wrong sign where couplings compete.", "A coupling's neighbours are the number of such pairs that an atom of its first site has, on average.", "With the same couplings, quantum spins S would have mean-field and Curie–Weiss temperatures (S + 1)/S times as large as these classical ones.", "The values leave out spin–orbit coupling.", "The remaining notes are on the crystal's structure and ground state.", "The magnetic orders were compared without spin–orbit coupling, which is strong on Ru, and can change which is lowest.", "r²SCAN can choose the wrong magnetic order, or give one to a crystal that really has none."], "caution": "The crystal's structure or ground state is in some doubt; see the notes after the results.", "structure": {"cell": {"a": 5.25, "b": 8.98, "c": 5.124, "beta": 110.16}, "sites": [["Li", "2a", 0, 0, 0], ["Li", "2a", 0, 0.3185, 0], ["Li", "2a", 0, 0.6849, 0], ["Li", "2b", 0, 0.1678, 0.5], ["Ru", "2b", 0, 0.8356, 0.5], ["Sb", "2b", 0, 0.4986, 0.5], ["O", "4c", 0.2299, 0.6612, 0.7344], ["O", "4c", 0.2422, 0.3431, 0.7372], ["O", "4c", 0.2431, 0.4914, 0.2719]], "relaxed_in": "r²SCAN", "starting_structure": "a calculated one from the Open Quantum Materials Database"}, "values": {"neel_temperature_K": 24, "mean_field_temperature_K": 36, "curie_weiss_temperature_K": 28, "model_keeps_the_order": true, "magnon_bandwidth_meV": 35, "fastest_magnon_speed_km_per_s": 4.1, "slowest_magnon_speed_km_per_s": 1.3, "mean_spins_with_what_they_induce_μB": {"Ru": 1.0}, "chief_couplings": [{"pair": "Ru–Ru", "distance_Å": 5.12, "neighbours": 2, "spins": "opposed", "J_meV": 0.04}, {"pair": "Ru–Ru", "distance_Å": 5.2, "neighbours": 4, "spins": "parallel", "J_meV": 2.05}, {"pair": "Ru–Ru", "distance_Å": 5.25, "neighbours": 2, "spins": "parallel", "J_meV": 0.0}, {"pair": "Ru–Ru", "distance_Å": 5.94, "neighbours": 2, "spins": "opposed", "J_meV": -0.54}, {"pair": "Ru–Ru", "distance_Å": 6.64, "neighbours": 4, "spins": "opposed", "J_meV": -0.01}]}, "ground_state": {"method": "r²SCAN", "program": "dft", "energy_above_hull_meV_per_atom": 28, "magnetic_order": "antiferromagnetic"}, "notes_on_the_results": {"notes": ["All of one atom's couplings add up to: Ru +9.26 meV. In such a sum each counts as positive where it favours this order. In the model, parallel spins lie 1.1 meV per spin above this order, with the structure held.", "In the model this order is stable against every small turn, so no spiral, canting or other order lies lower.", "The remaining notes are on the crystal's structure and ground state.", "Without a U, the gap in r²SCAN of a compound with moments on an open d shell can be several times too narrow."]}, "run_times": {"this_property": ["r²SCAN single point, 10 runs (24 atoms, spin-polarised): from 16 s (90 k-points) to 38 s (96 k-points) on 16 vCPUs (Intel Xeon), summing to 4.3 min.", "UppASD, classical Heisenberg Monte Carlo temperature scan with the model's ground state and spin waves (2 spins and 14 couplings per cell, supercells of some thousands of spins): 21 s on 16 vCPUs (AMD EPYC).", "Together these used 75 vCPU-minutes."]}}